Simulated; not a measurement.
{"formula": "Co2PdTa4S12", "space_group": "C2/m", "property": "orbital make-up of the electronic states", "method": {"name": "r²SCAN+rVV10, with Löwdin's projections of the states", "program": "our DFT code", "known_error": "In our tests on 61 crystals, our DFT code and VASP agreed within 0.05 eV on a centre and 1 point on a share nine times in ten, but another choice of orbitals often changes a share by 10 to 60% of itself, and typically moves a centre by 0.1 eV, or by 0.3 for an early metal's d and 0.7 for a metal's p."}, "notes": ["Our DFT code projects the states on free atoms' orbitals, made orthogonal by Löwdin's method, and our own script averages over energy, so counts and shares are approximate.", "A shell's centre is the mean energy of the middle 80% of its filled states, over all its element's atoms, and its marks are the means around their 10% and 90% points. Its count includes its share of the bonds, so a formally empty shell has one too.", "Energies are from the Fermi level, and states are counted down to −12 eV, or −17 for Ta 5d and S 3p. A shell may have gaps between its marks, so its centre is a mean and needn't be a level. Weight in a distant band can pull a mark far out, and the centre too.", "Densities of states are of both spins, and are converged to about 5%, except beside narrow peaks and in dips. Those at the Fermi level are averaged over about 0.1 eV, so beside a steep edge they take in its tail.", "The rest of the states lies in shells that aren't named, such as most elements' outer s, or in no orbital, as between the atoms. Most metals' empty p shells aren't projected on, so their neighbours' counts and shares take in part of that weight.", "These states are calculated without spin–orbit coupling, which would split Ta 5d."], "caution": "The crystal's structure or ground state is in some doubt; see the notes after the results.", "values": {"filled_shells": {"Co 3d": {"electrons_per_atom": 7.7, "centre_eV": -1.88, "lower_mark_eV": -4.4, "upper_mark_eV": -0.7}, "Pd 4d": {"electrons_per_atom": 8.8, "centre_eV": -3.15, "lower_mark_eV": -5.2, "upper_mark_eV": -1.2}, "Ta 5d": {"electrons_per_atom": 3.8, "centre_eV": null, "lower_mark_eV": null, "upper_mark_eV": -0.9}, "S 3p": {"electrons_per_atom": 4.4, "centre_eV": -3.48, "lower_mark_eV": -5.8, "upper_mark_eV": -1.2}}, "states_at_the_fermi_level_per_eV_per_atom": 0.03, "mean_states_per_eV_per_atom_in_ranges_from_the_fermi_level": {"−1.5 to 0 eV": 0.73, "−0.3 to 0 eV": 0.15, "0 to 0.3 eV": 0.028, "0 to 1.5 eV": 0.23}, "shares_at_the_fermi_level_percent": {"S 3p": 46, "Ta 5d": 34, "Co 3d": 15, "Pd 4d": 1, "the rest": 4}, "states_at_the_fermi_level_per_eV_per_atom_of_its_element": {"Co 3d": 0.043, "Pd 4d": 0.004, "Ta 5d": 0.048, "S 3p": 0.022}}, "structure": {"cell": {"a": 12.504, "b": 3.305, "c": 18.763, "beta": 112.09}, "sites": [["Co", "4i", 0.2442, 0, 0.2867], ["Pd", "2a", 0, 0, 0], ["Ta", "4i", 0.2493, 0, 0.5903], ["Ta", "4i", 0.366, 0, 0.8478], ["S", "4i", 0.0242, 0, 0.8828], ["S", "4i", 0.1324, 0, 0.4444], ["S", "4i", 0.1974, 0, 0.0782], ["S", "4i", 0.1723, 0, 0.7559], ["S", "4i", 0.3863, 0, 0.4042], ["S", "4i", 0.3855, 0, 0.72]], "relaxed_in": "r²SCAN+rVV10", "starting_structure": "a calculated one from the Open Quantum Materials Database"}, "ground_state": {"method": "r²SCAN+rVV10", "program": "our DFT code", "energy_above_hull_meV_per_atom": 0, "magnetic_order": "none"}, "notes_on_the_results": {"notes": ["Part of Ta 5d lies far down, among the s bands, which pull its lower mark down to −10.5 eV, and can pull its centre too, which comes out at −3.92 eV, so neither is given as a value.", "Within 1.5 eV of the Fermi level the density of states, per eV and atom and averaged over about 0.1 eV, is highest (1.31) at −1.35 eV. Within 1.5 eV of the Fermi level it is lowest (0.023) at +0.05 eV.", "The remaining notes are on the crystal's structure and ground state.", "The ground state's bands, in r²SCAN+rVV10, touch or overlap only slightly, and that functional can close a real gap."]}, "run_times": {"this_property": ["Our DFT code, r²SCAN+rVV10 single point with density of states (19 atoms, 11×11×11 k-mesh, 21×21×21 k-mesh for the density of states): 10 min on 16 vCPUs (AMD EPYC)."]}}